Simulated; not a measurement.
{"formula": "Mo3FeRh6", "space_group": "P2_1/m", "property": "relaxed structure and formation energy", "method": {"name": "r²SCAN", "program": "dft", "known_error": "On magnetic metals in our tests, it missed measured formation enthalpies by 0.08 eV per atom and volumes by 2% on average. Its competing phases and elements may have used any of our builds. Put on one zero, their energies agreed within 0.13 meV per atom in nine of ten, but about one magnetic run in fifty ended in another state."}, "notes": ["A learned potential took the relaxation's first steps, and DFT finished it. No distortion of lower symmetry was looked for, except any that an order of spins or orbitals brings, so the crystal may be unstable against one.", "The hull is built from a list of measured and predicted phases of these elements, in the same method. Most of those were relaxed by a learned potential and then loosely by DFT, which in a few left the potential's cell as it was.", "In our tests the cohesive energies of 22 transition metals missed by 0.4 eV per atom on average, and a compound carries its elements' errors in proportion.", "The states at the Fermi level are averaged over about 0.1 eV.", "A label such as Mo1 counts that element's sites, in the structure's order.", "The formation energy is relative to bcc Mo, ferromagnetic bcc Fe and fcc Rh.", "Our list of phases has no other structure of this formula, so none was compared.", "r²SCAN puts the magnetic metals Cr, Fe and Co too low in energy beside many of their compounds, so one that has been made can seem unstable, most of all where that element is among its competing phases. In our tests, the formation energies of CoSb, Co₂P, Zr₂Co, HfCo₂, FeGe, FeSi and Cr₃Si lay about 0.1 to 0.2 eV per atom above measured ones, but those of Pt's alloys with Cr or Fe (CrPt₃, FePt, FePt₃ and Fe₃Pt) lay about as far below.", "r²SCAN can give a metal moments that are too large, or that the real one lacks, and can choose the wrong order."], "structure": {"cell": {"a": 7.215, "b": 4.354, "c": 9.41, "beta": 108.59}, "sites": [["Mo", "2e", 0.0975, 0.25, 0.2358], ["Mo", "2e", 0.2966, 0.25, 0.03], ["Mo", "2e", 0.6931, 0.25, 0.6283], ["Fe", "2e", 0.9034, 0.25, 0.4336], ["Rh", "2e", 0.0972, 0.25, 0.7284], ["Rh", "2e", 0.2946, 0.25, 0.5342], ["Rh", "2e", 0.5004, 0.25, 0.3301], ["Rh", "2e", 0.5024, 0.25, 0.834], ["Rh", "2e", 0.701, 0.25, 0.1369], ["Rh", "2e", 0.8976, 0.25, 0.9319]], "relaxed_in": "r²SCAN", "before_relaxation": {"source": "a calculated one from the Alexandria database", "space_group": "P2_1/m", "cell": {"a": 7.273, "b": 4.376, "c": 9.493, "beta": 108.61}, "sites": [["Mo", "2e", 0.0971, 0.25, 0.2368], ["Mo", "2e", 0.2964, 0.25, 0.0303], ["Mo", "2e", 0.6939, 0.25, 0.6277], ["Fe", "2e", 0.905, 0.25, 0.4365], ["Rh", "2e", 0.0954, 0.25, 0.7264], ["Rh", "2e", 0.2915, 0.25, 0.5333], ["Rh", "2e", 0.5002, 0.25, 0.3307], ["Rh", "2e", 0.5022, 0.25, 0.8348], ["Rh", "2e", 0.7026, 0.25, 0.1374], ["Rh", "2e", 0.8984, 0.25, 0.931]]}}, "values": {"formation_energy_eV_per_atom": -0.188, "energy_above_hull_meV_per_atom": 53, "cohesive_energy_eV_per_atom": 5.61, "band_gap_eV": 0.0, "states_at_fermi_level_per_eV_per_atom": 0.77, "unenhanced_sommerfeld_coefficient_mJ_per_K2_per_mol_of_atoms": 1.81, "density_g_per_cm3": 11.39, "volume_Å3_per_atom": 14.01, "magnetic_order": "antiferromagnetic", "kind_of_order_is_decided_in_this_method": true, "net_moment_μB_per_formula_unit": 0.0, "dimensions_of_bonding": 3, "is_polar": false, "nearest_neighbours_Å": {"Rh–Rh": 2.65, "Fe–Rh": 2.66, "Mo–Fe": 2.66, "Mo–Rh": 2.67}, "neighbours": {"Mo1": "1 Fe at 2.66 Å, 8 Rh at 2.67 to 2.76 Å and 3 Mo (2 at 2.72 and 1 at 2.75 Å) [anticuboctahedron]", "Mo2": "11 Rh at 2.67 to 2.77 Å and 1 Mo at 2.75 Å [anticuboctahedron]", "Mo3": "9 Rh at 2.68 to 2.77 Å, 2 Mo at 2.72 Å and 1 Fe at 2.73 Å [anticuboctahedron]", "Fe": "8 Rh at 2.66 to 2.76 Å, 2 Mo at 2.66 and 2.73 Å and 2 Fe at 2.67 Å [anticuboctahedron]", "Rh1 and Rh2": "5 Rh at 2.65 to 2.78 Å, 3 Fe at 2.66 to 2.68 Å and 4 Mo at 2.67 to 2.76 Å [anticuboctahedron]", "Rh3": "6 Rh at 2.66 to 2.78 Å, 5 Mo at 2.68 to 2.76 Å and 1 Fe at 2.76 Å [anticuboctahedron]", "Rh4": "8 Rh at 2.67 to 2.77 Å and 4 Mo (2 at 2.70 and 2 at 2.71 Å) [anticuboctahedron]", "Rh5": "7 Rh at 2.66 to 2.75 Å, 4 Mo (2 at 2.69, 1 at 2.71 and 1 at 2.77 Å) and 1 Fe at 2.71 Å [anticuboctahedron]", "Rh6": "7 Mo at 2.67 to 2.77 Å and 5 Rh (1 at 2.70, 2 at 2.71 and 2 at 2.74 Å) [anticuboctahedron]"}, "lowest_mixture_of_other_formulas": [{"formula": "MoRh2", "space_group": "Pnma", "share_of_atoms": 0.81, "formation_energy_eV_per_atom": -0.256, "structure_is_from": "Alexandria"}, {"formula": "Fe5Rh3", "space_group": "Cmmm", "share_of_atoms": 0.16, "formation_energy_eV_per_atom": -0.212, "structure_is_from": "Alexandria"}, {"formula": "Mo", "share_of_atoms": 0.03}], "energy_above_that_mixture_meV_per_atom": 53}, "run_times": {"relaxation_and_ground_state": ["The learned potential PET-OMat, first guess at the structure, which DFT may not use (20 atoms): 8 s on 4 vCPUs (AMD EPYC).", "r²SCAN single point (20 atoms, 36 k-points, spin-polarised): 51 s on 4 vCPUs (Intel Xeon).", "r²SCAN single point, 17 runs: from 14 s (20 atoms, 168 k-points, light settings) to 2.1 min (40 atoms, 90 k-points, spin-polarised, light settings) on 16 vCPUs, summing to 16 min.", "r²SCAN relaxation, 2 runs (spin-polarised): 88 s (20 atoms, 140 k-points, 7 steps) and 2.5 min (40 atoms, 72 k-points, 5 steps) on 16 vCPUs (Intel Xeon).", "r²SCAN single point with band energies (40 atoms, 168 k-points, bands at 118 k-points, spin-polarised): 3.8 min on 16 vCPUs (Intel Xeon).", "Together these used 6.4 vCPU-hours."]}}